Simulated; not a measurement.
{"formula": "Ti4Ni2P3", "space_group": "Amm2", "property": "orbital make-up of the electronic states", "method": {"name": "r²SCAN, with Löwdin's projections of the states", "program": "our DFT code", "known_error": "In our tests on 61 crystals, our DFT code and VASP agreed within 0.05 eV on a centre and 1 point on a share nine times in ten, but another choice of orbitals often changes a share by 10 to 60% of itself, and typically moves a centre by 0.1 eV, or by 0.3 for an early metal's d and 0.7 for a metal's p."}, "notes": ["Our DFT code projects the states on free atoms' orbitals, made orthogonal by Löwdin's method, and our own script averages over energy, so counts and shares are approximate.", "A shell's centre is the mean energy of the middle 80% of its filled states, over all its element's atoms, and its marks are the means around their 10% and 90% points. Its count includes its share of the bonds, so a formally empty shell has one too.", "Energies are from the Fermi level, and states are counted down to −12 eV, or −17 for Ti 3d and P 3p. A shell may have gaps between its marks, so its centre is a mean and needn't be a level. Weight in a distant band can pull a mark far out, and the centre too.", "Densities of states are of both spins, and are converged to about 5%, except beside narrow peaks and in dips. Those at the Fermi level are averaged over about 0.1 eV, so beside a steep edge they take in its tail.", "The rest of the states lies in shells that aren't named, such as most elements' outer s, or in no orbital, as between the atoms. Most metals' empty p shells aren't projected on, so their neighbours' counts and shares take in part of that weight."], "values": {"filled_shells": {"Ti 3d": {"electrons_per_atom": 3.1, "centre_eV": -2.2, "lower_mark_eV": -6.3, "upper_mark_eV": -0.4}, "Ni 3d": {"electrons_per_atom": 8.9, "centre_eV": -2.58, "lower_mark_eV": -4.7, "upper_mark_eV": -1.1}, "P 3p": {"electrons_per_atom": 3.9, "centre_eV": -4.91, "lower_mark_eV": -6.7, "upper_mark_eV": -2.4}}, "states_at_the_fermi_level_per_eV_per_atom": 0.55, "mean_states_per_eV_per_atom_in_ranges_from_the_fermi_level": {"−1.5 to 0 eV": 0.69, "−0.3 to 0 eV": 0.48, "0 to 0.3 eV": 0.47, "0 to 1.5 eV": 0.63}, "shares_at_the_fermi_level_percent": {"Ti 3d": 70, "Ni 3d": 19, "P 3p": 4, "the rest": 8}, "states_at_the_fermi_level_per_eV_per_atom_of_its_element": {"Ti 3d": 0.86, "Ni 3d": 0.46, "P 3p": 0.062}}, "structure": {"cell": {"a": 3.46, "b": 10.777, "c": 6.314}, "sites": [["Ti", "2a", 0, 0, 0], ["Ti", "2b", 0.5, 0, 0.3434], ["Ti", "4d", 0, 0.2047, 0.3811], ["Ni", "4e", 0.5, 0.1273, 0.7152], ["P", "2a", 0, 0, 0.6116], ["P", "4e", 0.5, 0.1694, 0.082]], "relaxed_in": "r²SCAN", "starting_structure": "a calculated one, made by putting other elements into a structure from the Materials Project or the Crystallography Open Database and relaxing it with the learned potential PET-OMat"}, "ground_state": {"method": "r²SCAN", "program": "our DFT code", "energy_above_hull_meV_per_atom": 15, "magnetic_order": "none"}, "notes_on_the_results": {"notes": ["Within 1.5 eV of the Fermi level the density of states, per eV and atom and averaged over about 0.1 eV, is highest (1.02) at −0.90 eV. It stays above half of that from −1.38 to −0.28 eV. Within 1.5 eV of the Fermi level it is lowest (0.42) at the lower end of that range."]}, "run_times": {"this_property": ["Our DFT code, r²SCAN single point with density of states (9 atoms, 490 k-points, 2,736-point k-mesh for the density of states): 34 s on 16 vCPUs (AMD EPYC)."]}}